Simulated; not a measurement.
{"formula": "Sr3Ag", "space_group": "Cmcm", "property": "magnetic ground state among collinear orders", "method": {"name": "r²SCAN", "program": "dft", "known_error": "On metals with no moment on V to Ni or in an f shell in our tests, it told rightly whether a magnet has a net moment or is an antiferromagnet in 4 of 7, gave moments to 7 of 18 that have no magnetic order, and made weak magnets' moments several times too large. Its competing phases and elements may have used any of our builds. Put on one zero, their energies agreed within 0.13 meV per atom in nine of ten, but about one magnetic run in fifty ended in another state."}, "notes": ["The polarisation is averaged over about 0.1 eV."], "caution": "Some of these results are doubtful; see the notes after them.", "structure": {"cell": {"a": 4.417, "b": 14.405, "c": 10.877}, "sites": [["Sr", "4c", 0, 0.081, 0.25], ["Sr", "8f", 0, 0.3569, 0.0677], ["Ag", "4c", 0, 0.7494, 0.25]], "relaxed_in": "r²SCAN", "starting_structure": "a calculated one from the Alexandria database"}, "values": {"magnetic_order": "ferromagnetic", "kind_of_order_is_decided_in_this_method": false, "net_moment_μB_per_formula_unit": 0.14, "magnetisation_T": 0.009, "spin_polarisation_at_fermi_level_percent": 4, "list_of_orders": [{"order": "parallel spins", "energy_meV_per_magnetic_atom": -21}, {"order": "no moments", "energy_meV_per_magnetic_atom": 0}]}, "ground_state": {"method": "r²SCAN", "program": "dft", "energy_above_hull_meV_per_atom": 6}, "notes_on_the_results": {"notes": ["By their coarse meshes of k-points, the list's energies can be several meV off.", "Another structure of this formula, one from Alexandria in space group Pnma, lies 5 meV per atom below the crystal.", "The magnetic order is undecided, since a rougher run with opposed spins, which are slight within the atomic spheres, ended near or below parallel spins and wasn't followed up. The values are for the lowest of the other states. The moment lies between the atoms. DFT often gives a metal weak moments that the real one lacks, so this one's may not be real.", "No state is clearly lower than this one, of those found from eight collinear starts. The list's distances and energies, per magnetic atom, are from rougher runs with fewer k-points, on the structure relaxed from parallel spins. With the two compared states relaxed and with the full k-points, the best other state lies 19.7 meV per magnetic atom higher. Most of the moment lies outside the spheres of the atoms that count as magnetic, so these energies aren't couplings between those atoms' spins. One rougher run, whose opposed spins are slight within the atomic spheres, ended 2.3 meV per magnetic atom above parallel spins, and isn't counted among the other states. So parallel spins may lead by less or not at all. The atoms that count as magnetic here are 1/3 of the Sr."]}}